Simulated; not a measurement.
{"formula": "Bi2(SO4)3", "space_group": "P2_1/c", "property": "band gap under pressure", "method": {"name": "r²SCAN, from cells of slightly less and more volume with the shape and atoms relaxed, at 0 K", "program": "dft", "known_error": "In our tests of r²SCAN on nine mostly stiff crystals without moments, the gap's dE/d ln V was on average 1.0 eV from the measured one and its dE/dP 7 meV per GPa, though a soft crystal's error per GPa can be many times that."}, "notes": ["The slopes leave out spin–orbit coupling, which can change them.", "The remaining notes are on the crystal's structure and ground state.", "With spin–orbit coupling a gap in r²SCAN is usually too narrow, so it needn't be nearer the real one than the gap without."], "caution": "Some of these results are doubtful; see the notes after them.", "structure": {"cell": {"a": 8.811, "b": 9.437, "c": 14.479, "beta": 121.81}, "sites": [["Bi", "4e", 0.1481, 0.0274, 0.3824], ["Bi", "4e", 0.3449, 0.0406, 0.117], ["S", "4e", 0.0237, 0.6352, 0.6304], ["S", "4e", 0.2542, 0.1059, 0.6612], ["S", "4e", 0.4472, 0.7596, 0.9916], ["O", "4e", 0.0404, 0.7278, 0.1845], ["O", "4e", 0.127, 0.5251, 0.7158], ["O", "4e", 0.123, 0.0778, 0.6939], ["O", "4e", 0.0984, 0.6406, 0.5606], ["O", "4e", 0.1681, 0.0949, 0.9336], ["O", "4e", 0.161, 0.0997, 0.5411], ["O", "4e", 0.2633, 0.7052, 0.9425], ["O", "4e", 0.3282, 0.2517, 0.2004], ["O", "4e", 0.3971, -0.0018, 0.7087], ["O", "4e", 0.4249, 0.146, 0.4452], ["O", "4e", 0.4721, 0.6919, 0.4026], ["O", "4e", 0.4769, 0.6201, 0.5647]], "relaxed_in": "r²SCAN", "starting_structure": "a calculated one from the Alexandria database"}, "values": {"gap_slope_with_pressure_meV_per_GPa": null, "gap_slope_with_log_volume_eV": null, "least_direct_gap_slope_with_log_volume_eV": -0.04, "hydrostatic_bulk_modulus_GPa": 22.5}, "ground_state": {"method": "r²SCAN", "program": "dft", "energy_above_hull_meV_per_atom": 20, "band_gap_eV": 4.71, "band_gap_with_spin_orbit_eV": 3.62, "magnetic_order": "none"}, "notes_on_the_results": {"notes": ["With 2% less and more volume (steps of 0.02 in ln V), and the shape and atoms relaxed, the pressure changes by +0.47 and −0.43 GPa, which is a bulk modulus of 22.5 GPa. Each 1% of volume changes a by 0.24%, b by 0.32% and c by 0.36%, and the angles too.", "The r²SCAN gap changes by −3 meV when squeezed and by +13 meV when stretched. Those make no single slope. The squeezed side alone gives a dE/d ln V of 0.17 eV and the stretched side 0.66, and neither counts as a result.", "The least direct gap changes by −1 meV when squeezed and by −3 meV when stretched, so its dE/d ln V is −0.04 eV and its dE/dP is 1.9 meV per GPa. The two sides differ, so that slope is rough.", "Its elastic constants didn't settle whether the structure is mechanically stable, and these results are for it with its symmetry kept.", "A slope of under 1 eV in the volume is within the method's error, so even its sign is unsure.", "The remaining notes are on the crystal's structure and ground state.", "The crystal's relaxation moved far from the starting structure.", "The crystal lies 20 meV per atom above another structure of this formula, one from the Materials Project in space group C2/c.", "The ground state's band edges weren't searched for again with spin–orbit coupling, so its gap with that may be too wide.", "Without spin–orbit coupling, a wide gap in r²SCAN of an oxide of Bi is typically within about 10% of the measured edge of absorption."]}, "run_times": {"this_property": ["r²SCAN relaxation in a fixed cell, 9 runs (68 atoms, 36 k-points): from 98 s (9 steps) to 4.4 min (7 steps) on 16 vCPUs, summing to 23 min.", "r²SCAN single point with band energies, 3 runs (68 atoms, 12 k-points, bands at 41 k-points): 47 to 87 s each on 16 vCPUs (Intel Xeon), summing to 3.7 min.", "Together these used 7.2 vCPU-hours."]}}